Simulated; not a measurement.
{"formula": "TmTe", "space_group": "Fm-3m", "property": "a calculation that gave no result", "of": "the optical frequencies, with the atoms that move in each", "method": {"name": "lattice dynamics at Γ, starting from the crystal as relaxed in HSE06+D3", "program": "our DFT code", "in_general": "The harmonic frequencies at the zone centre of the primitive cell are calculated in the ground state's own method and magnetic order, for a metal or an insulator. They leave out the longitudinal shift, anharmonicity and the rest of the zone, so they can't show that a crystal is stable. Against 15 or more crystals' measurements, r²SCAN's and HSE06's highest frequency was typically 2 or 3% off, more if soft. Our DFT code gives the force constants, or VASP the forces on displaced atoms, from which our own scripts take them. The scripts impose the crystal's symmetry and the acoustic sum rule, and find the modes.", "caveats": ["Our PAW files hold the 4f electrons of Tm in the core, as those of a trivalent ion, so its 4f moments and levels are left out unless a method treats that shell by name. The crystal may really hold Tm²⁺, and values for the trivalent ion would then be far off through no fault of the functionals."]}, "notes": ["Its times may leave out other runs that it had begun."], "structure": {"cell": {"a": 5.935}, "sites": [["Tm", "4a", 0, 0, 0], ["Te", "4b", 0.5, 0.5, 0.5]], "relaxed_in": "HSE06+D3", "starting_structure": "a measured one from the Crystallography Open Database"}, "notes_on_the_results": {"notes": ["It was stopped before it finished."]}, "run_times": {"this_calculation": ["Our DFT code, HSE06+D3 finite-difference Γ-point phonons with their ground state, unfinished (2 atoms, 16×16×16 k-mesh): 5.0 h on 16 vCPUs (AMD EPYC)."]}}